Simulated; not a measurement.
{"formula": "Ba2CoRuO6", "space_group": "C2/m", "property": "electric field gradients and quadrupole couplings", "method": {"name": "r²SCAN+U (U = 2.3 eV on Co)", "program": "dft", "known_error": "In our tests on 74 crystals, none a known magnet or with a U, 83 quadrupole couplings lay typically 10% from the measured ones, but small ones can be far off, and in four salts with nearly degenerate d orbitals Fe's Mössbauer splittings were mostly 1.6 to 3 times too large."}, "notes": ["The gradients are for atoms at rest. Vzz is the tensor's principal value of largest size. A coupling is the size of eQVzz/h, for the isotope's tabulated quadrupole moment Q (Stone, IAEA, INDC(NDS)-0833, 2021). A site's number counts its element's sites in the structure's order.", "The gradients are those of the magnetic state, whose order, uneven filling of the orbitals or slight distortion can give a site a gradient or an asymmetry that the structure's symmetry forbids. Where it makes a site's atoms differ, the largest is given. An NQR line leaves out the hyperfine field of that order, which would split it.", "The remaining notes are on the crystal's structure and ground state.", "r²SCAN+U can choose the wrong magnetic order, or give one to a crystal that really has none.", "With a U, an order of the d orbitals can distort a crystal far more than it really does."], "caution": "The crystal's structure or ground state is in some doubt; see the notes after the results.", "values": {"sites": {"Ba1": {"Vzz_1e21_V_per_m2": 6.09, "asymmetry": 0.27, "isotope": "137Ba", "quadrupole_coupling_size_MHz": 34.7, "highest_NQR_line_MHz": 17.6}, "Ba2": {"Vzz_1e21_V_per_m2": 2.07, "asymmetry": 0.12, "isotope": "137Ba", "quadrupole_coupling_size_MHz": 11.8, "highest_NQR_line_MHz": 5.91}, "Co1": {"Vzz_1e21_V_per_m2": 8.4, "asymmetry": 0.11, "Vzz_axis": "towards a neighbouring O", "isotope": "59Co", "quadrupole_coupling_size_MHz": 85.3, "highest_NQR_line_MHz": 18.3}, "Co2": {"Vzz_1e21_V_per_m2": 0.42, "asymmetry": 0.08, "Vzz_axis": "at 23° to its shortest bond (to O)", "isotope": "59Co", "quadrupole_coupling_size_MHz": 4.25, "highest_NQR_line_MHz": 0.91}, "Ru": {"Vzz_1e21_V_per_m2": 3.55, "asymmetry": 0.5, "isotope": "101Ru", "quadrupole_coupling_size_MHz": 39.5, "highest_NQR_line_MHz": 11.3}, "O1": {"Vzz_1e21_V_per_m2": 6.3, "asymmetry": 0.13, "isotope": "17O", "quadrupole_coupling_size_MHz": 3.9, "highest_NQR_line_MHz": 1.17}, "O2": {"Vzz_1e21_V_per_m2": -7.75, "asymmetry": 0.32, "isotope": "17O", "quadrupole_coupling_size_MHz": 4.8, "highest_NQR_line_MHz": 1.41}, "O3": {"Vzz_1e21_V_per_m2": 7.67, "asymmetry": 0.24, "isotope": "17O", "quadrupole_coupling_size_MHz": 4.75, "highest_NQR_line_MHz": 1.41}, "O4": {"Vzz_1e21_V_per_m2": -7.37, "asymmetry": 0.08, "isotope": "17O", "quadrupole_coupling_size_MHz": 4.56, "highest_NQR_line_MHz": 1.37}}}, "structure": {"cell": {"a": 9.806, "b": 5.789, "c": 10.046, "beta": 110.58}, "sites": [["Ba", "4i", 0.1262, 0, 0.3892], ["Ba", "4i", 0.2915, 0, 0.8604], ["Co", "2a", 0, 0, 0], ["Co", "2d", 0, 0.5, 0.5], ["Ru", "4i", 0.4041, 0, 0.2301], ["O", "4i", 0.1944, 0, 0.1229], ["O", "4i", 0.3969, 0, 0.6305], ["O", "8j", 0.0536, 0.2588, 0.88], ["O", "8j", 0.1218, 0.2772, 0.6292]], "relaxed_in": "r²SCAN+U (U = 2.3 eV on Co)", "starting_structure": "a guess, made by putting other elements into another crystal's structure, and relaxing or resizing it with learned potentials"}, "ground_state": {"method": "r²SCAN+U", "program": "dft", "energy_above_hull_meV_per_atom": 0, "magnetic_order": "antiferromagnetic", "kind_of_order_is_decided_in_this_method": false}, "notes_on_the_results": {"notes": ["By Löwdin's projections, Co1's d orbitals hold 6.94 electrons, and dxy + dx²−y² − (dxz + dyz)/2 − dz² is +0.58, with z along the axis of Vzz; Co2's d orbitals hold 7.32 electrons, and dxy + dx²−y² − (dxz + dyz)/2 − dz² is +0.04, with z along the axis of Vzz. These counts move charge from anions to cations, so they compare only between sites with like neighbours, and to about 0.03 electron. A positive imbalance makes Vzz more positive, but uneven p orbitals, which aren't counted, often outweigh it.", "The remaining notes are on the crystal's structure and ground state.", "The crystal's relaxation began in space group R-3m with 20 atoms in the primitive cell, and didn't keep that symmetry.", "The magnetic order is undecided, since the states that were compared may fill their orbitals differently.", "Against the structure on which the magnetic orders were first compared, the lowest one's relaxation strains the crystal by up to 2.3% and shifts atoms by up to 0.18 Å.", "The electrons with a U may settle in several states, and this is the lowest that a search found in this cell.", "The crystal has moments on Ru, which has no U, and in our tests on such compounds the gap in r²SCAN+U was typically a third of HSE06's.", "The ground state leaves out spin–orbit coupling, which is strong on Ru, and can change or remove the moments, and with them the order and any gap."]}, "run_times": {"this_property": ["r²SCAN+U single point with electric field gradients (40 atoms, 80 k-points, spin-polarised): 95 s on 16 vCPUs (AMD EPYC).", "r²SCAN+U single point (40 atoms, 80 k-points, spin-polarised): 2.0 min on 16 vCPUs (AMD EPYC).", "Together these used 57 vCPU-minutes."]}}